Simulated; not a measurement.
{"formula": "Cu3(PO4)2", "space_group": "P2_1/c", "property": "orbital make-up of the electronic states", "method": {"name": "r²SCAN+U (U = 3 eV on Cu), with Löwdin's projections of the states", "program": "our DFT code", "known_error": "In our tests on eleven compounds of Cr to Ni, VASP's U, which acts on other orbitals than our DFT code's, gave the d states 1 to 9 points more of the valence edge, in one made the lowest empty state another band's, and moved the d states' centre up by up to 0.4 eV and the anion's p down by up to 0.6 in the five where those were compared, while another choice of orbitals often changes a share by 10 to 60% of itself."}, "notes": ["Our DFT code projects the states on free atoms' orbitals, made orthogonal by Löwdin's method, and our own script averages over energy, so counts and shares are approximate.", "A shell's centre is the mean energy of the middle 80% of its filled states, over all its element's atoms, and its marks are the means around their 10% and 90% points. Its count includes its share of the bonds, so a formally empty shell has one too.", "What a shell has below the lowest energy that is counted, as in the 2s bands of N, O and F, is left out, so its count can be short.", "Energies are from the valence-band top, and states are counted down to −12 eV. A shell may have gaps between its marks, so its centre is a mean and needn't be a level. Weight in a distant band can pull a mark far out, and the centre too.", "The U lowers the filled states of the shell that it acts on and raises the empty ones, so these figures depend on its size.", "The shares of the highest filled and the lowest empty state are means over any states that are degenerate with them. Those within 0.3 eV can differ, since a flatter band nearby can outweigh that state.", "The rest of the states lies in shells that aren't named, such as most elements' outer s, or in no orbital, as between the atoms. Most metals' empty p shells aren't projected on, so their neighbours' counts and shares take in part of that weight.", "The remaining notes are on the crystal's structure and ground state.", "In our tests on ten oxides and oxychlorides of divalent Cu, the gap in r²SCAN with a U missed measured ones by 0.4 eV on average, and was from 1.0 too narrow to 0.4 too wide.", "r²SCAN+U can choose the wrong magnetic order, or give one to a crystal that really has none."], "caution": "The crystal's structure or ground state is in some doubt; see the notes after the results.", "structure": {"cell": {"a": 6.006, "b": 7.555, "c": 6.423, "beta": 110.08}, "sites": [["Cu", "2a", 0, 0, 0], ["Cu", "4e", 0.2752, 0.2353, 0.3992], ["P", "4e", 0.2596, 0.6156, 0.1562], ["O", "4e", 0.0526, 0.7459, 0.5872], ["O", "4e", 0.2271, 0.0039, 0.8425], ["O", "4e", 0.2527, 0.51, 0.9542], ["O", "4e", 0.4965, 0.7143, 0.2523]], "relaxed_in": "r²SCAN+U (U = 3 eV on Cu)", "starting_structure": "a calculated one from the Alexandria database"}, "values": {"filled_shells": {"Cu 3d": {"electrons_per_atom": 9.2, "centre_eV": -3.47, "lower_mark_eV": -5.8, "upper_mark_eV": -1.5}, "P 3p": {"electrons_per_atom": 1.0, "centre_eV": -5.46, "lower_mark_eV": -7.2, "upper_mark_eV": -2.1}, "O 2p": {"electrons_per_atom": 5.1, "centre_eV": -3.27, "lower_mark_eV": -7.2, "upper_mark_eV": -0.6}}, "shares_within_0.3_eV_of_the_valence_band_top_percent": {"O 2p": 83, "Cu 3d": 15, "the rest": 2}, "shares_within_0.3_eV_of_the_conduction_band_bottom_percent": {"Cu 3d": 70, "O 2p": 22, "P 3p": 1, "the rest": 7}, "shares_of_the_highest_filled_state_percent": {"O 2p": 83, "Cu 3d": 15, "the rest": 2}, "shares_of_the_lowest_empty_state_percent": {"Cu 3d": 71, "O 2p": 22, "P 3p": 1, "the rest": 6}, "other_spins_edge_below_the_valence_band_top_eV": 0.05, "other_spins_edge_above_the_conduction_band_bottom_eV": 0.24, "top_and_bottom_have_opposite_spins": true}, "ground_state": {"method": "r²SCAN+U", "program": "our DFT code", "energy_above_hull_meV_per_atom": 37, "magnetic_order": "ferrimagnetic", "kind_of_order_is_decided_in_this_method": false}, "notes_on_the_results": {"notes": ["The remaining notes are on the crystal's structure and ground state.", "The crystal lies 37 meV per atom above another structure of this formula, one from the Materials Project in space group P-1.", "The magnetic order is undecided, since the lowest states are too close to rank with confidence.", "The gap depends on the order: in r²SCAN+U and on the same k-points, another state, with opposed spins and no net moment, has a gap that is 0.06 eV wider.", "The electrons with a U may settle in several states, and this is the lowest that a search found in this cell."]}, "run_times": {"this_property": ["Our DFT code, r²SCAN+U single point with density of states (26 atoms, 80 k-points, 720-point k-mesh for the density of states, spin-polarised): 5.7 min on 16 vCPUs (AMD EPYC)."]}}